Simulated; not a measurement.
{"formula": "LaPdAgSn2", "space_group": "I-4m2", "property": "optical response and colour of a metal", "method": {"name": "r²SCAN", "program": "dft", "known_error": "In our tests on 21 metals, its reflectance near 633 nm missed the measured one by 4 percentage points in the median, but by 19 to 28 in copper, TiN and AuAl₂, and in an earlier test by 38 in VN."}, "notes": ["The spectrum is that of independent particles, without local fields or spin–orbit coupling. The free electrons' damping isn't calculated, but taken as 0.1 eV. The transitions between bands are smeared by 0.1 eV, and their lifetimes, which would smooth peaks and dips, are left out.", "A reflectance is a flat surface's at normal incidence, and the colour is that of its mirror reflection in daylight. They and ε are means over polarisations. The film is free-standing and has that mean ε, and the sunlight is AM1.5G. The sphere is far smaller than the wavelength, and a value for a range is a mean over photon energy.", "r²SCAN puts the filled d bands of Ag too high, so any transitions from them begin too low, in a true metal by some tenths of an eV. r²SCAN misplaces the f levels of La, so the transitions from or to them are unreliable.", "The lowest plasmon is taken as the first energy at which ε₁ rises through zero with an ε₂ under 2, or under 5 if that zero is sharp. The strongest peak of energy loss can lie far higher. Over 8 eV ε₁ often grazes zero, so the plasmon can be many eV wide, and another zero could have counted. Its energy hasn't been tested against measurement."], "values": {"unscreened_plasma_energy_of_free_electrons_eV": 5.14, "least_unscreened_plasma_energy_over_polarisations_eV": 4.59, "polarisation_of_plasmon_and_onset": "along c", "lowest_plasmon_eV": 12.16, "interband_onset_eV": null, "reflectance_percent": {"450 nm": 42, "550 nm": 48, "633 nm": 48, "650 nm": 47}, "permittivity_at_633_nm": {"ε1": 1.1, "ε2": 14}, "interband_ε2": {"0.5 eV": 19, "0.75 eV": 25, "1 eV": 16, "1.25 eV": 13, "1.5 eV": 15, "2 eV": 14, "3 eV": 9.7, "5 eV": 9.0}, "colour_CIELAB": {"L*": 74, "a*": -1, "b*": 7, "C*": 7}, "sunlight_absorbed_by_an_opaque_piece_percent": 46, "daylight_through_a_10_nm_film_percent": 33, "width_of_hyperbolic_range_eV": 0.0, "absorption_of_a_small_sphere_in_water_um2_per_um3": {"400 to 700 nm": 20, "700 to 1350 nm": 8.2}, "mean_interband_ε2_from_800_to_2500_nm": 18}, "structure": {"cell": {"a": 4.607, "c": 11.219}, "sites": [["La", "2a", 0, 0, 0], ["Pd", "2c", 0, 0.5, 0.25], ["Ag", "2d", 0, 0.5, 0.75], ["Sn", "4e", 0, 0, 0.3751]], "relaxed_in": "r²SCAN", "starting_structure": "a guess, made by putting other elements into a structure that a learned potential had relaxed, and scaling its cell"}, "ground_state": {"method": "r²SCAN", "program": "dft", "energy_above_hull_meV_per_atom": 56, "magnetic_order": "none"}, "notes_on_the_results": {"notes": ["The free electrons' plasma energy is 5.14 eV (4.6 across c and 6.1 along c). The plasmon is given for light polarised along c, where the crystal conducts best. That polarisation's ε₁ first rises through zero at 3.07 eV, but with an ε₂ of 8.9 that is too damped to count as a plasmon. The lowest zero that is sharp, or has little loss, is the plasmon at 12.16 eV.", "Up to 8 eV, the mean ε₂ of the transitions between bands has a local peak of 25 at 0.7 eV. For light polarised along c, the ε₂ of the transitions between bands is already over 1 at 0.3 eV, the lowest energy that is looked at, so no onset is given. A clear window, in which it stays under 1 just above the plasmon, is looked for only where the plasmon lies under 5 eV.", "At 633 nm, by axis, ε is 3.8 + 14i across c and −4.4 + 13i along c. Depending on the polarisation, it reflects 44% across c and 55% along c, a contrast of 10 points by the unrounded values.", "The absorption of a small sphere of it in water has no strong, clear peak between 0.5 and 5 eV, but rises to 57 μm² per μm³ by 5 eV. The sphere's plasmon needs ε₁ near −3.5 and a small ε₂.", "From 1.32 eV to 2.34 eV, ε₁ is negative for one polarisation and positive for another, and that is the widest of several such stretches. But to count as hyperbolic it has to be larger in size than ε₂ in both, and no such range is 0.05 eV wide. Within that stretch it comes nearest at 1.96 eV, where ε is 3.8 + 14i across c and −4.4 + 13i along c.", "The remaining notes are on the crystal's structure and ground state.", "The crystal lies 56 meV per atom above another structure of this formula, one from OQMD in space group P4/nmm."]}, "run_times": {"this_property": ["r²SCAN single point with independent-particle optics (5 atoms, 512 k-points, 90 bands, k·p interpolation between the k-points): 66 s on 4 vCPUs (AMD EPYC)."]}}